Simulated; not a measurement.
{"formula": "Ca3Cr2Si3O12", "space_group": "Ia-3d", "property": "the elastic constants, and the bulk, shear and Young's moduli", "method": {"name": "small strains, starting from the crystal as relaxed in LAK", "program": "VASP 6.6.1", "run_in": "LAK", "as_run": ["VASP strained the relaxed crystal, in LAK."], "in_general": "The cell is strained slightly along each independent direction, its atoms are relaxed, and the elastic constants are read from the stresses, in the ground state's own method and magnetic order. The moduli are Hill's means for a dense polycrystal at 0 K. They say how a perfect crystal gives at first, and nothing of when it yields or breaks. Our DFT code, VASP or ABINIT gives the forces and stresses, and our own scripts fit the constants to them. Outside our DFT code they also relax the atoms, and they correct VASP's stress for its cutoff."}, "notes": ["VASP strained the relaxed crystal, in LAK."], "structure": {"cell": {"a": 12.064}, "sites": [["Ca", "24c", 0.125, 0, 0.25], ["Cr", "16a", 0, 0, 0], ["Si", "24d", 0.375, 0, 0.25], ["O", "96h", 0.0396, 0.0477, 0.655]], "relaxed_in": "LAK", "starting_structure": "a measured one from the Crystallography Open Database"}, "values": {"bulk_modulus_in_GPa": 163, "shear_modulus_in_GPa": 97, "Young's_modulus_in_GPa": 243}, "notes_on_the_results": {"notes": ["Elastic constants in GPa (atoms relaxed under strains of about 1%): C₁₁ = 314, C₁₂ = 87.3, C₄₄ = 87.7.", "A polycrystal, by Hill's mean: bulk modulus 163 GPa, shear modulus 97.2 GPa, Young's modulus 243 GPa, Poisson's ratio 0.25."]}, "run_times": {"this_calculation": ["The learned potential PET-OMat, finite-difference Hessian to precondition DFT's relaxation, 3 runs (80 atoms): 18 to 33 s each on 4 vCPUs (AMD EPYC), summing to 80 s.", "VASP, LAK relaxation in a fixed cell for the elastic constants, 3 runs (80 atoms, 3×3×3 k-mesh, spin-polarised): from 35 min (2 steps) to 2.1 h (3 steps) on 32 vCPUs, summing to 4.6 h.", "Together these used 149 vCPU-hours."]}}